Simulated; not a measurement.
{"formula": "Mg2Al4Si5O18", "space_group": "Cccm", "property": "point defect", "of": {"defect": "Mg vacancy"}, "method": {"name": "r²SCAN supercell at one k-point, searched from several starting structures in PBEsol, corrected for its size, and set against HSE06's band edges", "program": "VASP 6.6.1, with our DFT code for the band edges and the permittivity, and pydefect 0.10.1 for the correction", "known_error": "This sort of defect wasn't checked systematically, but donors' levels deeper than 0.1 eV were 0.4 eV from measured ones on average, and anion vacancies' 0.6 eV, and localised holes were up to 0.8 eV too deep; formation energies were 0.5 eV off for Schottky and Frenkel pairs, nearly all in halides, and a like calculation of neutral oxygen vacancies was 0.8 eV off."}, "notes": ["Charges from +2 to −2 were calculated, in a supercell of 116 atoms whose images lie 9.7 Å apart. There, at one mean-value k-point, away from Γ, VASP relaxed 39 defect structures with PBEsol, and then, with r²SCAN, the best at each charge that the defect held. A relaxation stops, often at its first step in the second functional, once it is predicted to gain under 4 meV more in the first or 8 meV in the second, and that gain is counted. One that runs out of steps may have up to 50 meV left. The size correction (after Kumagai and Oba) uses a static permittivity of 4.4 to 5.0 by axis.", "The remaining notes are on the crystal's structure and ground state.", "The gap in r²SCAN is typically 20 to 30% too narrow, by our tests."], "caution": "Some of these results are doubtful; see the notes after them.", "structure": {"cell": {"a": 9.721, "b": 17.09, "c": 9.37}, "sites": [["Mg", "8h", 0, 0.1624, 0.25], ["Al", "8k", 0.25, 0.25, 0.25], ["Al", "8l", 0.1916, 0.0508, 0], ["Si", "4a", 0, 0, 0.25], ["Si", "8l", 0.0781, 0.3071, 0], ["Si", "8l", 0.2381, 0.6355, 0], ["O", "8l", 0.0797, 0.6648, 0], ["O", "8l", 0.1851, 0.3774, 0], ["O", "8l", 0.2499, 0.5435, 0], ["O", "16m", 0.0836, 0.0625, 0.1511], ["O", "16m", 0.1028, 0.2524, 0.1413], ["O", "16m", 0.189, 0.1737, 0.3584]], "relaxed_in": "r²SCAN", "starting_structure": "a calculated one from the Materials Project"}, "values": {"host_band_gap_eV": 6.72, "stable_charges": [0, -1, -2], "further_charges_may_be_stable": true, "transition_levels": [{"charges": "0/-1", "above_valence_band_eV": null, "below_conduction_band_eV": null}, {"charges": "-1/-2", "above_valence_band_eV": 3.08, "below_conduction_band_eV": 3.65, "kind": "hole localised at the defect"}], "formation_energy_with_fermi_level_at_valence_band_top_eV": {"+2": 6.44, "0": null, "-1": 5.93, "-2": 9.01}, "formation_energy_with_fermi_level_in_mid_gap_eV": 2.28, "growth_for_these_energies": {"favours_the_defect": "most", "chemical_potentials_from_elements_at_0_K_eV": {"Mg": -5.19}, "in_equilibrium_with": ["O₂ gas at 1000 K and 1 bar", "solid SiO₂ from the Materials Project", "solid Al₂SiO₅ from the Materials Project"]}, "opposite_growth": {"chemical_potentials_from_elements_at_0_K_eV": {"Mg": -1.73}, "in_equilibrium_with": ["elemental Si", "solid Al₂SiO₅ from the Materials Project", "solid MgSiO₃ from the Materials Project"], "adds_to_formation_energy_eV": 3.46}, "unpaired_electrons": {"-1": 1, "-2": 0}, "capture_of_a_carrier": {"charge_before": -1, "captures": "electron", "zero_phonon_line_eV": 3.65, "relaxation_energy_eV": 1.46, "mean_phonon_energy_meV": 86, "huang_rhys_factor": 17.0, "classical_barrier_to_nonradiative_capture_eV": 0.81, "emission_peak_if_radiative_eV": 2.18, "emission_width_at_300_K_eV": 0.87}}, "ground_state": {"method": "r²SCAN", "program": "our DFT code", "energy_above_hull_meV_per_atom": 0, "magnetic_order": "none"}, "notes_on_the_results": {"notes": ["Aligned by the mean electrostatic potential, HSE06's valence-band top lies 0.87 eV below r²SCAN's, and its conduction-band bottom 0.23 eV above r²SCAN's, whose gap is 5.63 eV with the supercell's settings. Unless it is said below, a deep level stays put while those edges move, so its depth changes by that edge's shift.", "The level (0/−1) isn't given: a further hole may well be held like the one before it, but this method can't show how deeply. At the level (−1/−2) the hole is localised on a single O (one with 1 Al and 1 Si neighbours). Its energy is taken from the orbital that it empties, in the distorted cell with that orbital filled, since r²SCAN would spread it out, and moves with the valence-band top from r²SCAN to HSE06. It isn't known whether the defect can turn positive.", "At a charge of −2, its 6 nearest O (at first 2.10 Å away) move about 0.2 Å outwards. At a charge of −1 the defect has the localised hole. 75% of its orbital is on one O, with 12% on another O nearby. The first O's bond to Si, of 1.59 Å, lengthens by 0.10 Å, and its bond to Al, of 1.70 Å, lengthens by 0.10 Å. The O moves 0.18 Å relative to those neighbours.", "At a charge of +2 it or the atoms near it can rearrange, but the best such structure that was found misses being stable by 0.76 eV where it comes nearest: one O atom nearby moves 2.0 Å, into the empty site, and then has 2 O at 1.44 to 1.47 Å.", "At a charge of −1 the defect can capture an electron from the conduction-band bottom, which frees 3.65 eV. The atoms then move, by 2.5 amu^½ Å in mass-weighted distance, and give 1.46 eV to phonons, so the emission peaks at 2.18 eV. Of that relaxation, 0.25 eV is the correction for the cell's size, mostly for the ions' polarisation beyond it. The motion and its forces are only those within the cell. By the forces that set off that motion, the phonons' mean energy is 86 meV, and so the Huang–Rhys factor is 17. That makes the band 0.84 eV wide at half its height in the cold, and 0.87 eV at 300 K. The two states' parabolas cross 0.81 eV up, which is the classical barrier to capture without light. Any error in HSE06's gap passes into these energies. Stiff modes rule the phonons' mean energy, so the Huang–Rhys factor is a lower bound. In our tests in GaN, this method's emission peaks were 0.15 to 0.9 eV too low.", "At a charge of +2 at least one starting structure didn't settle, or rearranged the whole cell, and is left out. At a charge of 0 or above, the vacancy's holes can bond the anions around it in many ways. So further starting structures brought those anions together, or moved one towards the empty site. The most promising new structures, if any, were also relaxed in r²SCAN, and count where it finds them clearly lower. A still lower one isn't ruled out.", "These further numbers aren't settled. A state at a charge of 0 isn't counted, since this method can't put a further, loosely held hole on the same footing as the trapped first one. If it is counted, then by r²SCAN's own states, at +2, +1, 0, −1 and −2, without the trapped one, (0/−1) lies 0.48 eV above the valence-band top. A carrier in a wide orbital is counted from its band edge there, and moves with it from r²SCAN to HSE06. The energy of so spread a hole depends on the cell. At its one k-point, the perfect crystal's highest filled level lies 0.10 eV below the valence-band top.", "By this method a hole also traps itself in the perfect crystal, by 0.89 eV, so no more than the rest of its depth binds it to the defect.", "These numbers aren't settled, and are only for information. With the Fermi level at the valence-band top, the formation energy came out at 5.68 eV or less at a charge of 0. A bound isn't a run's energy, but that of the next charge with a weakly bound carrier added.", "O₂ is taken as no richer than at 1000 K and 1 bar, and all else is at 0 K. With the Fermi level less than 2.22 eV below the conduction-band bottom its energy is below zero, so it would form until it had pushed the Fermi level back.", "Only the nearest neighbours are listed, so longer bonds may be left out. HSE06 often makes so wide a gap too narrow, by a few tenths of an eV or, in the widest, by over 2 eV, so levels may lie further from one edge or both than is given, and one just inside the true gap may be missed. The edges' error also passes into the formation energies of charged states, and of those with a shallow or localised carrier.", "The remaining notes are on the crystal's structure and ground state.", "Learned potentials relaxed some other structures of this formula and put them higher, and DFT didn't calculate them, so one may still be lower."]}, "run_times": {"this_property": ["Our DFT code, r²SCAN single point (58 atoms, 16 k-points): 33 s on 4 vCPUs (AMD EPYC).", "Our DFT code, HSE06 single point with band energies (58 atoms, 8 k-points, bands at 1 k-point): 2.2 min on 32 vCPUs (AMD EPYC).", "Our DFT code, r²SCAN single point with band energies (58 atoms, 3×3×3 k-mesh, bands at 4 k-points): 15 s on 16 vCPUs (AMD EPYC).", "Our DFT code, r²SCAN DFPT Γ-point phonons, permittivity and Born charges with their ground state (58 atoms, 16 k-points, further k-points of its own for the field's response): 4.8 min on 16 vCPUs (AMD EPYC).", "pydefect, finite-size charge corrections, 35 runs: 2 to 4 s each on 4 vCPUs, summing to 97 s.", "Its runs, timed or not, include those on the perfect crystal, and any on an element, but not those behind its hull of competing phases."]}}